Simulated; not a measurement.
{"series": "Permittivity and gap: perovskite SrHfO₃, as a (111) film under biaxial strain", "what_changes": "the strain", "about": "These values are gathered from the members' own records, and the series may have further members that aren't given here. A pair of members is compared in the methods that have both. The methods disagree on it if two put it in opposite orders, each by more than any stated margin, and it's otherwise too close to tell if one is within that margin. Signs are counted likewise. A percentage is null where the mean size is within the margin. Agreement between methods doesn't show that they're right.", "quantities": [{"quantity": "1000 over the static permittivity normal to the film", "methods_and_checks": ["DFT in VASP at 0 K, in small ordered cells, from structures that the learned potential PET-MAD proposed. Each functional has its own relaxations. A ferroelectric cell's permittivity is that of one frozen domain. So a dopant or strain that makes it more polar can lower it here, and yet raise it at room temperature, by bringing the Curie point nearer. No such permittivity has a check against measurements. Of the checks against measurements that bear on such cells, r²SCAN+rVV10 passed 2 and missed 1, as the members' records say."], "members": [{"member": "−2%", "r²SCAN+rVV10": 36.2, "PBEsol": 33.6, "LDA": 36.0}, {"member": "0%", "r²SCAN+rVV10": 34.5, "PBEsol": 31.8, "LDA": 34.4}, {"member": "+2%", "r²SCAN+rVV10": 37.1, "PBEsol": 33.5, "LDA": 36.1}], "agreement": {"margin": 0.5, "all methods": {"on_each_member's_sign": {"agree": 3, "disagree": 0}, "on_each_pair's_order": {"agree": 2, "disagree": 0, "too_close_to_tell": 1}}, "PBEsol against r²SCAN+rVV10": {"on_each_member's_sign": {"agree": 3, "disagree": 0}, "on_each_pair's_order": {"agree": 2, "disagree": 0, "too_close_to_tell": 1}, "mean_difference": -2.97, "mean_absolute_difference_as_percent_of_the_mean_size": 8.3, "mean_absolute_difference_in_changes_between_members_as_percent_of_their_mean_size": 38.5}, "LDA against r²SCAN+rVV10": {"on_each_member's_sign": {"agree": 3, "disagree": 0}, "on_each_pair's_order": {"agree": 2, "disagree": 0, "too_close_to_tell": 1}, "mean_difference": -0.433, "mean_absolute_difference_as_percent_of_the_mean_size": 1.2, "mean_absolute_difference_in_changes_between_members_as_percent_of_their_mean_size": 34.6}}}, {"quantity": "1000 over the mean static permittivity", "methods_and_checks": ["DFT in VASP at 0 K, in small ordered cells, from structures that the learned potential PET-MAD proposed. Each functional has its own relaxations. A ferroelectric cell's permittivity is that of one frozen domain. So a dopant or strain that makes it more polar can lower it here, and yet raise it at room temperature, by bringing the Curie point nearer. No such permittivity has a check against measurements. Of the checks against measurements that bear on such cells, r²SCAN+rVV10 passed 2 and missed 1, as the members' records say."], "members": [{"member": "−2%", "r²SCAN+rVV10": 41.2, "PBEsol": 38.1, "LDA": 40.3}, {"member": "0%", "r²SCAN+rVV10": 36.1, "PBEsol": 33.0, "LDA": 35.5}, {"member": "+2%", "r²SCAN+rVV10": 32.1, "PBEsol": 29.2, "LDA": 32.1}], "agreement": {"margin": 0.5, "all methods": {"on_each_member's_sign": {"agree": 3, "disagree": 0}, "on_each_pair's_order": {"agree": 3, "disagree": 0}}, "PBEsol against r²SCAN+rVV10": {"on_each_member's_sign": {"agree": 3, "disagree": 0}, "on_each_pair's_order": {"agree": 3, "disagree": 0}, "mean_difference": -3.03, "mean_absolute_difference_as_percent_of_the_mean_size": 8.3, "mean_absolute_difference_in_changes_between_members_as_percent_of_their_mean_size": 2.2}, "LDA against r²SCAN+rVV10": {"on_each_member's_sign": {"agree": 3, "disagree": 0}, "on_each_pair's_order": {"agree": 3, "disagree": 0}, "mean_difference": -0.5, "mean_absolute_difference_as_percent_of_the_mean_size": 1.4, "mean_absolute_difference_in_changes_between_members_as_percent_of_their_mean_size": 9.9}}}, {"quantity": "the permittivity between fields of ±1 MV/cm normal to the film", "methods_and_checks": ["DFT in VASP at 0 K, in small ordered cells, from structures that the learned potential PET-MAD proposed. Each functional has its own relaxations. For such cells it has no check against measurements."], "members": [{"member": "−2%", "r²SCAN+rVV10": 27.7, "PBEsol": 29.8, "LDA": 27.8}, {"member": "0%", "r²SCAN+rVV10": 29.1, "PBEsol": 31.4, "LDA": 29.2}, {"member": "+2%", "r²SCAN+rVV10": 26.9, "PBEsol": 29.9, "LDA": 27.7}], "agreement": {"margin": 0.9, "all methods": {"on_each_member's_sign": {"agree": 3, "disagree": 0}, "on_each_pair's_order": {"agree": 2, "disagree": 0, "too_close_to_tell": 1}}, "PBEsol against r²SCAN+rVV10": {"on_each_member's_sign": {"agree": 3, "disagree": 0}, "on_each_pair's_order": {"agree": 2, "disagree": 0, "too_close_to_tell": 1}, "mean_difference": 2.47, "mean_absolute_difference_as_percent_of_the_mean_size": 8.8, "mean_absolute_difference_in_changes_between_members_as_percent_of_their_mean_size": 40.9}, "LDA against r²SCAN+rVV10": {"on_each_member's_sign": {"agree": 3, "disagree": 0}, "on_each_pair's_order": {"agree": 2, "disagree": 0, "too_close_to_tell": 1}, "mean_difference": 0.333, "mean_absolute_difference_as_percent_of_the_mean_size": 1.2, "mean_absolute_difference_in_changes_between_members_as_percent_of_their_mean_size": 31.8}}}, {"quantity": "the gap, in eV", "methods_and_checks": ["DFT in VASP at 0 K, in small ordered cells, from structures that the learned potential PET-MAD proposed. Each functional has its own relaxations, but for the hybrids and any G₀W₀, which are on the r²SCAN+rVV10 structures. Of the checks against measurements that bear on such cells, HSE06 passed 1 and missed none, as the members' records say."], "members": [{"member": "−2%", "r²SCAN+rVV10": 4.76, "PBEsol": 4.15, "LDA": 4.11, "HSE06": 5.86, "dielectric-dependent hybrid": 6.38}, {"member": "0%", "r²SCAN+rVV10": 4.77, "PBEsol": 4.17, "LDA": 4.13, "HSE06": 5.86, "dielectric-dependent hybrid": 6.38}, {"member": "+2%", "r²SCAN+rVV10": 4.58, "PBEsol": 4.03, "LDA": 4.0, "HSE06": 5.65, "dielectric-dependent hybrid": 6.18}], "agreement": {"margin": 0.02, "all methods": {"on_each_member's_sign": {"agree": 3, "disagree": 0}, "on_each_pair's_order": {"agree": 2, "disagree": 0, "too_close_to_tell": 1}}, "PBEsol against r²SCAN+rVV10": {"on_each_member's_sign": {"agree": 3, "disagree": 0}, "on_each_pair's_order": {"agree": 2, "disagree": 0, "too_close_to_tell": 1}, "mean_difference": -0.587, "mean_absolute_difference_as_percent_of_the_mean_size": 12.5, "mean_absolute_difference_in_changes_between_members_as_percent_of_their_mean_size": 31.6}, "LDA against r²SCAN+rVV10": {"on_each_member's_sign": {"agree": 3, "disagree": 0}, "on_each_pair's_order": {"agree": 2, "disagree": 0, "too_close_to_tell": 1}, "mean_difference": -0.623, "mean_absolute_difference_as_percent_of_the_mean_size": 13.3, "mean_absolute_difference_in_changes_between_members_as_percent_of_their_mean_size": 36.8}, "HSE06 against r²SCAN+rVV10": {"on_each_member's_sign": {"agree": 3, "disagree": 0}, "on_each_pair's_order": {"agree": 2, "disagree": 0, "too_close_to_tell": 1}, "mean_difference": 1.09, "mean_absolute_difference_as_percent_of_the_mean_size": 23.1, "mean_absolute_difference_in_changes_between_members_as_percent_of_their_mean_size": 15.8}, "dielectric-dependent hybrid against r²SCAN+rVV10": {"on_each_member's_sign": {"agree": 3, "disagree": 0}, "on_each_pair's_order": {"agree": 2, "disagree": 0, "too_close_to_tell": 1}, "mean_difference": 1.61, "mean_absolute_difference_as_percent_of_the_mean_size": 34.2, "mean_absolute_difference_in_changes_between_members_as_percent_of_their_mean_size": 10.5}}}]}